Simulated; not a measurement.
{"formula": "Cu2CdGeSeS3", "space_group": "Cm", "property": "point defect", "of": {"defect": "F on S's site", "site": ["S", "2a", 0.8914, 0, 0.7488]}, "method": {"name": "DD-RSH-CAM supercell at one k-point, with the atoms held where r²SCAN left them after a search in PBEsol, and corrected for its size", "program": "VASP 6.6.1, with our DFT code for the band gap and the permittivities, and pydefect 0.10.1 for the correction", "known_error": "Seventeen donors' levels were 0.19 eV from measured ones on average, but the six deeper than 0.1 eV were 0.4 off and the worst 1.7."}, "notes": ["Charges from +1 to −1 were calculated, in a supercell of 48 atoms whose images lie 10.3 Å apart. There, at one mean-value k-point, away from Γ, VASP relaxed twelve defect structures with PBEsol, and then, with r²SCAN, the best at each charge that the defect held. A relaxation stops, often at its first step in the second functional, once it is predicted to gain under 4 meV more in the first or 8 meV in the second, and that gain is counted. One that runs out of steps may have up to 50 meV left. The size correction (after Kumagai and Oba) uses a static permittivity of 11.4 to 11.7 by axis. Of two sites it is on the one that is lowest at a charge of +1, by 0.07 eV in PBEsol. Its other charges were started only there, and on another site its levels may differ.", "Only the nearest neighbours are listed, so longer bonds may be left out.", "The remaining notes are on the crystal's structure and ground state.", "r²SCAN puts Cu's and Ag's filled d levels too high, so such a compound's gap is typically 0.6 to 1.1 eV too narrow, and can close."], "caution": "Some of these results are doubtful; see the notes after them.", "values": {"host_band_gap_eV": 1.87, "stable_charges": [1, -1], "transition_levels": [{"charges": "+1/-1", "above_valence_band_eV": 1.38, "below_conduction_band_eV": 0.49}]}, "structure": {"cell": {"a": 7.872, "b": 7.862, "c": 6.581, "beta": 126.17}, "sites": [["Cu", "4b", 0, 0.2353, 0], ["Cd", "2a", 0.4909, 0, 0.4775], ["Ge", "2a", 0.9838, 0, 0.4829], ["Se", "2a", 0.3571, 0, 0.762], ["S", "2a", 0.8914, 0, 0.7488], ["S", "4b", 0.3561, 0.2743, 0.2184]], "relaxed_in": "r²SCAN", "starting_structure": "a calculated one from the Open Quantum Materials Database"}, "ground_state": {"method": "r²SCAN", "program": "our DFT code", "energy_above_hull_meV_per_atom": 14, "magnetic_order": "none"}, "notes_on_the_results": {"notes": ["VASP then ran DD-RSH-CAM on two of the defect's structures and on the perfect cell, with the atoms held. Those are the states that were stable in r²SCAN or might become so, and the hybrid hasn't tested any other charge. The valence-band top is the perfect cell's highest level, moved by r²SCAN's step from its k-point to the true top, and the gap of 1.9 eV is DD-RSH-CAM's by our DFT code. DD-RSH-CAM's share of exact exchange falls from 100% at short range to 11% at long range, which is the inverse of the crystal's electronic permittivity, and is half way between at 0.4 Å. In our tests DD-RSH-CAM gives Cu₂O its measured gap, but makes those of CuCl, CuBr and CuI 0.5 to 0.8 eV too wide.", "As the Fermi level rises through the gap, the defect's charge goes from +1 to −1. (+1/−1) lies 1.38 eV above the valence-band top and 0.49 eV below the conduction-band bottom. It takes more than one electron at once (negative U), and there the charge 0 lies 0.48 eV higher by a hydrogen-like estimate.", "Counting from the valence-band top, the study from r²SCAN's energies, in HSE06's gap of 1.4 eV, has (+1/−1) at 0.88 eV. That puts (+1/−1) 0.53 eV below HSE06's conduction-band bottom.", "At a charge of +1, it has 1 Ge at 1.84 Å and 1 Cd at 2.41 Å, where S had 1 Ge at 2.26 Å, 2 Cu at 2.28 Å and 1 Cd at 2.55 Å (of which 2 Cu are now 3.41 to 3.47 Å away), and lies 0.8 Å off the site. At a charge of −1, it has 2 Cu at 2.16 Å and 1 Cd at 2.28 Å, where S had 1 Ge at 2.26 Å, 2 Cu at 2.28 Å and 1 Cd at 2.55 Å (of which 1 Ge is now 2.88 Å away), and lies 0.8 Å off the site.", "At a charge of +1, DD-RSH-CAM leaves a force of 0.7 eV/Å, net of any in the perfect cell, on an atom, so that state might gain up to some tenths of an eV by relaxing."]}, "run_times": {"this_property": ["Our DFT code, r²SCAN DFPT permittivity and Born charges with their ground state (8 atoms, 245 k-points, further k-points of its own for the field's response): 9.6 min on 4 vCPUs (Intel Xeon Platinum 8488C).", "Our DFT code, RPA@r²SCAN dielectric matrix at one q-point with its ground state (8 atoms, 4 k-points, 686 empty bands, 150 eV screening cutoff): 19 s on 16 vCPUs (Intel Xeon).", "Our DFT code, DD-RSH-CAM single point (8 atoms, 100 k-points): 2.3 min on 16 vCPUs (Intel Xeon).", "Our DFT code, DD-RSH-CAM's screened stand-in single point with band energies (8 atoms, 100 k-points, bands at 2 k-points): 1.9 min on 16 vCPUs (Intel Xeon).", "Our DFT code, r²SCAN single point (8 atoms, 60 k-points): 10 s on 4 vCPUs (Intel Xeon 6975P-C).", "Our DFT code, HSE06 single point with band energies (8 atoms, 100 k-points, bands at 2 k-points): 41 s on 16 vCPUs (AMD EPYC).", "Our DFT code, r²SCAN single point with band energies (8 atoms, 128 k-points, bands at 4 k-points): 9 s on 4 vCPUs (AMD EPYC).", "Our DFT code, r²SCAN DFPT Γ-point phonons, permittivity and Born charges with their ground state (8 atoms, 245 k-points, further k-points of its own for the field's response): 5.5 min on 4 vCPUs (AMD EPYC 9R45).", "pydefect, finite-size charge corrections, 16 runs: 2 to 3 s each on 4 vCPUs (AMD EPYC), summing to 35 s.", "Its runs, timed or not, include those on the perfect crystal, and the semilocal search for the defect's structures."]}}